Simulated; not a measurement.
{"formula": "Mg3Nb6O11", "space_group": "P-3m1", "property": "point defect", "of": {"defect": "Nb vacancy"}, "method": {"name": "r²SCAN supercell at one k-point, searched from several starting structures in PBEsol, corrected for its size, and set against HSE06's band edges", "program": "VASP 6.6.1, with our DFT code for the band edges and the permittivity, and pydefect 0.10.1 for the correction", "known_error": "This sort of defect wasn't checked systematically, but donors' levels deeper than 0.1 eV were 0.4 eV from measured ones on average, and anion vacancies' 0.6 eV; formation energies were 0.5 eV off for Schottky and Frenkel pairs, nearly all in halides, and a like calculation of neutral oxygen vacancies was 0.8 eV off."}, "notes": ["Charges from +3 to −1 were calculated, in a supercell of 60 atoms whose images lie 9.6 Å apart. There, at one mean-value k-point, away from Γ, VASP relaxed 13 defect structures with PBEsol, and then, with r²SCAN, the best at each charge that the defect held. A relaxation stops, often at its first step in the second functional, once it is predicted to gain under 4 meV more in the first or 8 meV in the second, and that gain is counted. One that runs out of steps may have up to 50 meV left. The size correction (after Kumagai and Oba) uses a static permittivity of 10.3 to 14.3 by axis.", "O₂ is taken as no richer than at 1000 K and 1 bar, and all else is at 0 K."], "caution": "Some of these results are doubtful; see the notes after them.", "structure": {"cell": {"a": 6.049, "c": 7.467}, "sites": [["Mg", "1a", 0, 0, 0], ["Mg", "2d", "1/3", "2/3", 0.0765], ["Nb", "6i", 0.1544, 0.8456, 0.653], ["O", "2d", "1/3", "2/3", 0.8123], ["O", "3f", 0.5, 0, 0.5], ["O", "6i", 0.1559, 0.8441, 0.1733]], "relaxed_in": "r²SCAN", "starting_structure": "a measured one from the Crystallography Open Database"}, "values": {"host_band_gap_eV": 1.23, "stable_charges": null, "transition_levels": [{"charges": "+1/0", "above_valence_band_eV": null, "below_conduction_band_eV": null}], "formation_energy_with_fermi_level_at_valence_band_top_eV": {"+1": 2.6, "0": null}, "formation_energy_with_fermi_level_in_mid_gap_eV": 3.21, "growth_for_these_energies": {"favours_the_defect": "most", "chemical_potentials_from_elements_at_0_K_eV": {"Nb": -0.53}, "in_equilibrium_with": ["solid MgO from the Materials Project", "solid MgNb₂O₄ from our own calculations"]}, "opposite_growth": {"chemical_potentials_from_elements_at_0_K_eV": {"Nb": 0.0}, "in_equilibrium_with": ["elemental Nb"], "adds_to_formation_energy_eV": 0.53}}, "ground_state": {"method": "r²SCAN", "program": "our DFT code", "energy_above_hull_meV_per_atom": 0, "magnetic_order": "none"}, "notes_on_the_results": {"notes": ["Aligned by the mean electrostatic potential, HSE06's valence-band top lies 0.40 eV below r²SCAN's, and its conduction-band bottom 0.34 eV above r²SCAN's, whose gap is 0.50 eV with the supercell's settings. Unless it is said below, a deep level stays put while those edges move, so its depth changes by that edge's shift.", "The level (+1/0) isn't settled: at a charge of 0, not every starting structure settled in the search for a distortion that traps its electron. Whatever that state's energy, the charges +1 and −1 cross 0.75 eV above the valence-band top and 0.48 eV below the conduction-band bottom, so the donor level is at least that deep.", "At a charge of +1, its 5 nearest O (at first 2.08 to 2.22 Å away) move by up to 0.2 Å outwards. At a charge of −1, its 5 nearest O (at first 2.08 to 2.22 Å away) move about 0.1 Å outwards.", "Not every starting structure settled in the search for a distortion that traps an electron at a charge of +1, so a lower state at a charge of 0 may have been missed.", "These further numbers aren't settled. A state at a charge of 0 isn't counted, since a carrier might trap itself more deeply. If it is counted, then by r²SCAN's own states, at +1, 0 and −1, (+1/0) lies 0.49 eV above the valence-band top, and (0/−1) lies 0.21 eV below the conduction-band bottom. The formation energy in mid-gap is then 3.08 eV, under the conditions of growth that favour the defect most.", "Whether a charge more negative than 0 is stable isn't known, since that turns on an energy that this method can't give.", "These numbers aren't settled, and are only for information. The charges that came out stable are +1 and −1. With the Fermi level at the valence-band top, the formation energy came out at 3.73 eV or less at a charge of 0 and 4.10 eV at −1. A bound isn't a run's energy, but that of the next charge with a weakly bound carrier added. Counted from the valence-band top, the runs put the level (+1/−1) at 0.75 eV.", "The remaining notes are on the crystal's structure and ground state.", "At its size, the gap in r²SCAN is typically 20 to 40% too narrow, by our tests, and can be under half the real one."]}, "run_times": {"this_property": ["Our DFT code, r²SCAN single point (20 atoms, 36 k-points): 5 s on 4 vCPUs (Intel Xeon 6975P-C).", "Our DFT code, HSE06 single point with band energies (20 atoms, 100 k-points, bands at 2 k-points): 1.9 min on 16 vCPUs (AMD EPYC).", "Our DFT code, r²SCAN single point with band energies (20 atoms, 100 k-points, bands at 4 k-points): 6 s on 4 vCPUs (AMD EPYC).", "Our DFT code, r²SCAN DFPT Γ-point phonons, permittivity and Born charges with their ground state (20 atoms, 5×5×5 k-mesh, 5×5×5 k-mesh for the density and further k-points of its own for the field's response): 3.2 min on 4 vCPUs (Intel Xeon Platinum 8488C).", "pydefect, finite-size charge corrections, 13 runs: 2 to 3 s each on 4 vCPUs (AMD EPYC), summing to 28 s.", "Its runs, timed or not, include those on the perfect crystal, and any on an element, but not those behind its hull of competing phases."]}}